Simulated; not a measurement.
{"material": "amorphous SiO₂/largely crystalline HfO₂ with an oxide layer of 50% W and 50% Zr", "family": "dipole layers between amorphous silica and largely crystalline hafnia", "design": {"dopant": "W", "codopant": "Zr", "share": 50}, "added_cations_1e14_per_cm2": {"W": 3.63, "Zr": 3.63}, "method": "Learned potentials made this structure. NEP89 quenched the two films, and PET-MAD relaxed them, and then, with every mass set to 25 u, melted the middle of the stack at 5000 K, held it at 3200 K for 4.5 ps, cooled it to 1400 K in 9 ps and then to 100 K, and relaxed it. r²SCAN at 500 eV (PAW, Γ point, dipole correction) then relaxed it for up to 12 steps, towards 0.12 eV/Å. Atoms tagged 0 stayed where the potentials put them, and those tagged 2 moved as one body. The undoped stacks' and crystalline oxides' values were calculated beforehand in the DFT code, with the same PAW files. A threshold shift is the vacuum step of a blank, which is the same stack with a layer of HfO₂, less this stack's.", "check_against_measurements": "This method missed its check: for six elements, differences between mean shifts were 0.32 V off, where 0.25 was allowed and predicting no change gives 0.44. That supports a large change's direction, and not its size. The other quantities are unchecked. No measured shift was compared for W. No measured shift was compared for Zr.", "limits": "There is no silicon channel, gate metal or fixed charge, and the layer was put at the interface by hand. The potentials have no explicit long-range electrostatics. PET-MAD's energies favour large dipoles more than r²SCAN's do, so it probably exaggerates differences between layers. The slab's free faces can set its gap. The melt's height is fixed by an assumed volume for each oxide, which the added thickness mostly repeats.", "note": "This is one small glass. Its step scatters from glass to glass by 0.6 to 1.2 V, depending on the layer, so only the mean of many is a prediction. A state's shares are as the DFT code divides it among the atoms, and another division would give other shares.", "zero_of_the_shifts": "The blank only adds HfO₂ to HfO₂, which should shift nothing, yet its vacuum step lies 0.26 ± 0.05 V from that of the stack with no layer, for an unknown cause. So the zero of these shifts is unsure by about that much, and those from the blank were mostly more negative than the measured ones. This layer's mean shift is negative from the blank and positive from the stack with no layer, so the calculation doesn't show which way it moves a threshold.", "threshold_shift_of_all_cells_V": {"mean": -0.053, "standard_error": 0.065, "cells": 128, "mean_from_the_stack_with_no_layer": 0.211}, "r2SCAN": {"vacuum_step_hafnia_less_silica_eV": -0.744, "slab_gap_eV": 2.614, "highest_filled_state_shares": {"O": 0.89, "Si": 0.01, "Hf": 0.01, "W": 0.01, "Zr": 0.09}, "lowest_empty_state_shares": {"O": 0.36, "Si": 0.0, "Hf": 0.04, "W": 0.57, "Zr": 0.03}, "threshold_shift_V": -1.078, "largest_force_left_eV_per_angstrom": 0.103, "dopants": {"W": {"effective_coordination_number": 4.08, "oxygen_bond_angstrom": 1.814, "share_of_its_oxygens_on_Si": 0.0, "share_of_its_oxygens_on_Hf": 0.44}, "Zr": {"effective_coordination_number": 4.97, "oxygen_bond_angstrom": 2.069, "share_of_its_oxygens_on_Si": 0.33, "share_of_its_oxygens_on_Hf": 0.33}}, "Si_O_Si_bridges": 45, "oxygens_on_one_Si": 6, "O_O_bonds": 0}, "structure_from_the_learned_potentials": {"cell_angstrom": [10.5, 10.5, 30.0], "elements": "O O Si O O O O O O Si Si Si Si O O Si O Si O O O Si Si O O Si O O Si O O O O Si O Si Si O O Si O O O O O O O O Si O O O Si O O O O Si Si Si Si O Si Si O O O O O Si O O Hf O O Hf O Hf Hf O O O Hf Hf O O Hf O Hf O Hf O O O Hf O Hf O O O O O Hf O O O O O O O O O O O O O O O O Hf O O Hf Hf O O O Hf O O Hf Hf O O O Hf O O Hf Hf O Hf Hf Hf O O O O O O O O O O W Zr Zr W Zr O O O Zr W O W O O O O O O", "tags": "1100100101001000111011101110101010011110011010010110010101100001001110102121212121212111222222121111122122221112111121111112112222112222122121221111111111111111111111111111", "positions_angstrom": [[8.743, 3.881, 13.587], [4.486, 8.589, 9.948], [0.344, 5.976, 6.252], [9.718, 9.804, 5.441], [5.042, 4.504, 10.768], [4.152, 6.838, 7.939], [7.251, 0.693, 5.325], [9.408, 4.318, 11.167], [0.529, 8.757, 7.559], [4.317, 1.543, 11.621], [0.458, 9.596, 8.931], [3.5, 6.407, 6.512], [7.109, 7.41, 12.556], [6.832, 5.11, 6.802], [0.654, 3.058, 7.984], [5.507, 4.121, 6.67], [7.092, 0.141, 9.765], [9.565, 8.228, 11.134], [7.825, 5.416, 9.197], [6.113, 8.684, 7.944], [1.164, 2.413, 10.472], [5.363, 3.276, 9.72], [8.535, 5.586, 10.629], [4.323, 5.068, 6.055], [0.42, 8.256, 12.043], [1.604, 9.228, 11.554], [6.147, 4.535, 13.441], [5.189, 3.599, 8.178], [0.214, 2.059, 9.218], [5.562, 2.706, 5.798], [7.154, 7.02, 14.099], [8.28, 10.356, 7.528], [4.818, 0.031, 11.784], [6.818, 10.139, 8.211], [4.544, 0.043, 5.408], [1.353, 1.761, 11.924], [4.925, 4.294, 12.394], [4.35, 2.035, 10.085], [1.714, 9.234, 9.928], [5.759, 1.071, 5.962], [3.595, 9.379, 7.559], [5.64, 8.051, 12.237], [6.872, 2.787, 9.961], [9.48, 6.137, 7.182], [3.624, 4.977, 12.999], [8.721, 3.647, 7.532], [3.735, 7.748, 5.55], [3.029, 8.716, 12.138], [0.486, 8.895, 5.925], [9.222, 1.844, 9.792], [0.325, 2.563, 12.943], [1.92, 6.02, 6.73], [4.563, 8.34, 8.363], [7.754, 1.551, 12.06], [1.916, 9.595, 5.48], [7.376, 6.087, 11.635], [0.292, 7.362, 5.356], [4.536, 8.952, 11.511], [7.758, 1.517, 10.43], [8.717, 0.44, 6.057], [3.476, 9.358, 5.931], [0.119, 4.393, 5.773], [10.071, 3.192, 6.767], [10.028, 4.103, 12.677], [9.642, 1.796, 6.055], [0.574, 0.648, 8.555], [9.59, 6.784, 10.438], [9.675, 9.296, 9.904], [5.245, 2.609, 12.437], [8.234, 5.179, 7.669], [1.048, 0.183, 12.058], [5.866, 0.78, 7.558], [6.642, 5.778, 23.149], [1.623, 2.786, 19.362], [4.894, 6.892, 22.858], [6.605, 6.779, 19.033], [6.641, 4.406, 24.621], [5.037, 4.37, 20.532], [1.395, 3.115, 24.249], [6.648, 8.266, 20.502], [3.144, 4.406, 24.619], [6.579, 0.254, 21.025], [8.394, 8.365, 24.244], [6.39, 1.507, 19.433], [1.396, 9.62, 22.662], [10.177, 8.234, 20.225], [8.51, 4.336, 20.538], [2.313, 2.519, 14.85], [3.142, 5.778, 23.146], [3.143, 9.656, 24.62], [10.144, 0.532, 23.145], [10.143, 4.408, 24.621], [3.144, 1.965, 24.675], [6.644, 7.215, 24.673], [10.262, 1.637, 19.405], [1.395, 4.37, 22.665], [1.393, 9.347, 20.555], [10.128, 5.552, 21.124], [7.251, 4.088, 15.828], [6.848, 3.102, 20.551], [8.355, 0.432, 19.228], [8.392, 4.37, 22.666], [8.394, 3.114, 24.248], [8.879, 3.221, 18.776], [10.144, 1.967, 24.673], [3.143, 7.214, 24.671], [4.894, 1.643, 22.858], [10.144, 7.218, 24.672], [0.572, 5.227, 13.062], [1.35, 0.221, 19.039], [1.411, 0.273, 15.777], [8.392, 9.62, 22.661], [0.912, 8.313, 17.897], [10.147, 0.254, 21.007], [6.229, 9.524, 16.399], [10.314, 3.435, 16.151], [8.393, 6.894, 22.857], [3.128, 5.114, 20.945], [6.718, 5.608, 21.009], [8.472, 2.939, 16.834], [3.051, 8.302, 20.529], [9.735, 6.584, 16.795], [0.236, 1.898, 15.195], [6.643, 0.529, 23.148], [8.385, 8.531, 18.409], [4.85, 0.154, 19.024], [10.143, 9.658, 24.614], [1.395, 8.365, 24.245], [4.893, 9.616, 22.664], [1.395, 1.646, 22.858], [8.424, 9.358, 20.504], [1.244, 4.445, 20.539], [4.894, 4.368, 22.663], [6.644, 1.965, 24.674], [6.644, 9.656, 24.62], [4.894, 8.362, 24.247], [9.791, 1.16, 17.268], [8.393, 1.646, 22.857], [3.143, 0.529, 23.149], [3.09, 1.346, 19.146], [1.393, 6.895, 22.856], [4.788, 9.282, 20.51], [10.143, 5.78, 23.149], [4.894, 3.114, 24.247], [5.341, 5.306, 18.868], [3.125, 0.344, 20.997], [4.533, 4.374, 15.853], [3.281, 9.093, 16.689], [4.553, 2.6, 19.744], [6.461, 6.871, 16.966], [1.485, 7.979, 14.862], [3.613, 1.926, 17.24], [5.276, 1.928, 14.887], [8.584, 1.626, 15.036], [3.9, 2.73, 15.675], [8.228, 10.231, 17.183], [6.189, 5.723, 15.298], [10.048, 6.937, 18.428], [7.225, 2.624, 13.723], [2.005, 5.211, 15.671], [10.133, 3.04, 20.876], [4.531, 7.175, 15.36], [2.152, 5.997, 14.115], [1.061, 9.056, 16.189], [0.768, 5.713, 18.9], [4.917, 8.338, 16.732], [8.264, 8.468, 12.061], [2.897, 1.855, 12.302], [7.036, 1.51, 17.459], [4.955, 8.068, 18.582], [8.514, 5.954, 19.101], [9.772, 9.276, 16.008]]}, "structure_after_r2SCAN": {"cell_angstrom": [10.5, 10.5, 30.0], "elements": "O O Si O O O O O O Si Si Si Si O O Si O Si O O O Si Si O O Si O O Si O O O O Si O Si Si O O Si O O O O O O O O Si O O O Si O O O O Si Si Si Si O Si Si O O O O O Si O O Hf O O Hf O Hf Hf O O O Hf Hf O O Hf O Hf O Hf O O O Hf O Hf O O O O O Hf O O O O O O O O O O O O O O O O Hf O O Hf Hf O O O Hf O O Hf Hf O O O Hf O O Hf Hf O Hf Hf Hf O O O O O O O O O O W Zr Zr W Zr O O O Zr W O W O O O O O O", "tags": "1100100101001000111011101110101010011110011010010110010101100001001110102121212121212111222222121111122122221112111121111112112222112222122121221111111111111111111111111111", "positions_angstrom": [[8.756, 3.809, 13.571], [4.485, 8.557, 9.946], [0.344, 5.976, 6.252], [9.718, 9.804, 5.441], [5.054, 4.444, 10.759], [4.152, 6.838, 7.939], [7.251, 0.693, 5.325], [9.443, 4.287, 11.164], [0.529, 8.757, 7.559], [4.348, 1.478, 11.586], [0.458, 9.596, 8.931], [3.5, 6.407, 6.512], [7.121, 7.359, 12.548], [6.832, 5.11, 6.802], [0.654, 3.058, 7.984], [5.507, 4.121, 6.67], [7.098, 0.115, 9.76], [9.569, 8.207, 11.128], [7.847, 5.398, 9.201], [6.113, 8.684, 7.944], [1.189, 2.4, 10.458], [5.38, 3.228, 9.704], [8.569, 5.554, 10.631], [4.323, 5.068, 6.055], [0.418, 8.243, 12.041], [1.613, 9.195, 11.545], [6.198, 4.445, 13.404], [5.189, 3.599, 8.178], [0.225, 2.058, 9.214], [5.562, 2.706, 5.798], [7.176, 6.952, 14.086], [8.28, 10.356, 7.528], [4.848, -0.027, 11.772], [6.818, 10.139, 8.211], [4.544, 0.043, 5.408], [1.383, 1.731, 11.9], [4.963, 4.206, 12.378], [4.384, 1.968, 10.048], [1.715, 9.218, 9.92], [5.759, 1.071, 5.962], [3.595, 9.379, 7.559], [5.641, 7.981, 12.229], [6.894, 2.755, 9.936], [9.48, 6.137, 7.182], [3.659, 4.847, 13.006], [8.721, 3.647, 7.532], [3.735, 7.748, 5.55], [3.036, 8.684, 12.127], [0.486, 8.895, 5.925], [9.235, 1.834, 9.776], [0.361, 2.511, 12.929], [1.92, 6.02, 6.73], [4.563, 8.34, 8.363], [7.798, 1.481, 12.03], [1.916, 9.595, 5.48], [7.4, 6.043, 11.627], [0.292, 7.362, 5.356], [4.545, 8.9, 11.513], [7.779, 1.486, 10.408], [8.717, 0.44, 6.057], [3.476, 9.358, 5.931], [0.119, 4.393, 5.773], [10.071, 3.192, 6.767], [10.049, 4.043, 12.685], [9.642, 1.796, 6.055], [0.574, 0.648, 8.555], [9.613, 6.762, 10.436], [9.676, 9.28, 9.9], [5.283, 2.53, 12.401], [8.234, 5.179, 7.669], [1.068, 0.157, 12.045], [5.866, 0.78, 7.558], [6.724, 5.453, 23.048], [1.712, 2.501, 19.277], [4.975, 6.567, 22.757], [6.669, 6.482, 18.959], [6.723, 4.08, 24.52], [5.111, 4.072, 20.434], [1.477, 2.79, 24.148], [6.73, 7.986, 20.394], [3.226, 4.081, 24.519], [6.664, -0.038, 20.922], [8.475, 8.04, 24.144], [6.455, 1.227, 19.349], [1.478, 9.295, 22.561], [10.251, 7.943, 20.163], [8.595, 4.068, 20.439], [2.383, 2.381, 14.832], [3.224, 5.453, 23.045], [3.224, 9.33, 24.52], [10.225, 0.207, 23.044], [10.225, 4.083, 24.521], [3.225, 1.64, 24.575], [6.725, 6.89, 24.573], [10.349, 1.378, 19.32], [1.476, 4.044, 22.564], [1.468, 9.057, 20.441], [10.213, 5.256, 21.019], [7.289, 3.915, 15.796], [6.93, 2.826, 20.429], [8.436, 0.189, 19.14], [8.473, 4.045, 22.565], [8.475, 2.789, 24.148], [8.99, 2.998, 18.692], [10.225, 1.642, 24.572], [3.224, 6.889, 24.57], [4.975, 1.318, 22.757], [10.225, 6.892, 24.572], [0.594, 5.159, 13.081], [1.425, -0.047, 18.922], [1.527, 0.107, 15.756], [8.473, 9.294, 22.56], [1.023, 8.067, 17.875], [10.232, -0.038, 20.901], [6.311, 9.319, 16.383], [10.382, 3.256, 16.105], [8.474, 6.569, 22.756], [3.21, 4.826, 20.853], [6.794, 5.316, 20.907], [8.527, 2.745, 16.766], [3.124, 8.013, 20.435], [9.833, 6.374, 16.709], [0.324, 1.726, 15.17], [6.725, 0.204, 23.047], [8.519, 8.316, 18.324], [4.928, -0.141, 18.914], [10.224, 9.333, 24.514], [1.476, 8.04, 24.144], [4.975, 9.291, 22.563], [1.476, 1.321, 22.757], [8.505, 9.091, 20.4], [1.336, 4.165, 20.428], [4.976, 4.042, 22.562], [6.726, 1.64, 24.573], [6.726, 9.331, 24.519], [4.976, 8.037, 24.146], [9.87, 0.96, 17.17], [8.475, 1.32, 22.756], [3.225, 0.204, 23.048], [3.173, 1.057, 19.045], [1.475, 6.57, 22.755], [4.856, 8.996, 20.424], [10.224, 5.455, 23.048], [4.976, 2.789, 24.146], [5.421, 5.0, 18.76], [3.201, 0.04, 20.887], [4.591, 4.23, 15.8], [3.362, 8.942, 16.701], [4.613, 2.282, 19.728], [6.56, 6.689, 16.915], [1.619, 7.867, 14.836], [3.753, 1.77, 17.196], [5.364, 1.782, 14.823], [8.65, 1.497, 14.962], [3.989, 2.58, 15.626], [8.323, 10.004, 17.106], [6.256, 5.574, 15.252], [10.142, 6.685, 18.349], [7.271, 2.509, 13.703], [2.058, 5.089, 15.692], [10.214, 2.752, 20.793], [4.59, 7.005, 15.352], [2.197, 5.868, 14.135], [1.183, 8.896, 16.193], [0.853, 5.442, 18.791], [4.983, 8.154, 16.721], [8.261, 8.432, 12.05], [2.932, 1.808, 12.258], [7.129, 1.294, 17.389], [4.996, 7.765, 18.536], [8.596, 5.72, 19.014], [9.901, 9.087, 15.974]]}, "run_times": ["melt and quench of 2 cells with the learned potential PET-MAD, 64 runs (172 atoms): 2,809 to 6,011 s each on 4 vCPUs (AMD EPYC, Intel Xeon).", "r²SCAN relaxation, 128 runs (172 atoms): 131 to 934 s each on 16 vCPUs (AMD EPYC, Intel Xeon).", "HSE06 single point, 4 runs (172 atoms): 763 to 1,164 s each on 16 vCPUs (Intel Xeon)."]}